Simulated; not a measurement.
{"formula": "Pd4AgGa", "space_group": "Cmmm", "property": "electric field gradients and quadrupole couplings", "method": {"name": "r²SCAN", "program": "our DFT code", "known_error": "In our tests on 74 crystals, 83 quadrupole couplings of various elements lay typically 10% from the measured ones, and within 25% four times in five, though small ones can be far off."}, "notes": ["The gradients are for atoms at rest. Vzz is the tensor's principal value of largest size. A coupling is the size of eQVzz/h, for the isotope's tabulated quadrupole moment Q (Stone, IAEA, INDC(NDS)-0833, 2021). A site's number counts its element's sites in the structure's order."], "caution": "Some of these results are doubtful; see the notes after them.", "values": {"sites": {"Pd1": {"Vzz_1e21_V_per_m2": -3.72, "asymmetry": 0.06, "isotope": "105Pd", "quadrupole_coupling_size_MHz": 59.3, "highest_NQR_line_MHz": 17.8}, "Pd2": {"Vzz_1e21_V_per_m2": -3.51, "asymmetry": 0.06, "isotope": "105Pd", "quadrupole_coupling_size_MHz": 56.1, "highest_NQR_line_MHz": 16.8}, "Ag": {"Vzz_1e21_V_per_m2": -2.91, "asymmetry": 0.3}, "Ga": {"Vzz_1e21_V_per_m2": -1.57, "asymmetry": 0.4, "Vzz_axis": "along b", "isotope": "69Ga", "quadrupole_coupling_size_MHz": 6.48, "highest_NQR_line_MHz": 3.33}}}, "structure": {"cell": {"a": 4.143, "b": 10.63, "c": 4.112}, "sites": [["Pd", "4i", 0, 0.3392, 0], ["Pd", "4j", 0, 0.162, 0.5], ["Ag", "2a", 0, 0, 0], ["Ga", "2c", 0.5, 0, 0.5]], "relaxed_in": "r²SCAN", "starting_structure": "a calculated one from the Alexandria database"}, "ground_state": {"method": "r²SCAN", "program": "our DFT code", "energy_above_hull_meV_per_atom": 65, "magnetic_order": "none"}, "notes_on_the_results": {"notes": ["By Löwdin's projections, Ga's p orbital along the axis of Vzz holds 0.74 electrons, and the two across it 0.72 each on average. These counts move charge from anions to cations, so they compare only between sites with like neighbours, and to about 0.03 electron. In our tests an imbalance of under 0.2 electron followed the gradient poorly.", "The gradient at Pd1 and Pd2 is what is left of large parts that cancel. In our repeats of gradients over 0.3 × 10²¹ V/m² that passed our other checks, our DFT code's and VASP's sizes differed by over a quarter at 3 of 36 sites of Pd and 12 of 55 of Pt.", "At Pd1, Pd2 and Ag, a coarser mesh of k-points may change the gradient by up to a quarter, or by 0.04 × 10²¹ V/m² where it is small."]}, "run_times": {"this_property": ["Our DFT code, r²SCAN single point with electric field gradients (6 atoms, 4,500 k-points): 18 s on 16 vCPUs (AMD EPYC).", "Our DFT code, r²SCAN single point with electric field gradients (6 atoms, 2,112 k-points): 32 s on 4 vCPUs (AMD EPYC).", "Our DFT code, r²SCAN single point (6 atoms, 960 k-points): 25 s on 4 vCPUs (AMD EPYC).", "Together these used 8.6 vCPU-minutes."]}}